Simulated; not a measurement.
{"formula": "BiVO4", "space_group": "I4_1/a", "property": "point defect", "of": {"defect": "Cr on V's site"}, "method": {"name": "HSE06 supercell at one k-point, with the atoms held where r²SCAN left them after a search in PBEsol, and corrected for its size", "program": "VASP 6.6.1, with our DFT code for the band gap and the permittivities, and pydefect 0.10.1 for the correction", "known_error": "Twelve levels of V to Ni in five semiconductors, none an oxide or halide, lay 0.2 eV too near the valence band on average and up to 0.75."}, "notes": ["Charges from +1 to −1 were calculated, in a supercell of 60 atoms whose images lie 10.0 Å apart. There, at one mean-value k-point, away from Γ, VASP relaxed eleven defect structures with PBEsol, and then, with r²SCAN, the best at each charge that the defect held. A relaxation stops, often at its first step in the second functional, once it is predicted to gain under 4 meV more in the first or 8 meV in the second, and that gain is counted. One that runs out of steps may have up to 50 meV left. The size correction (after Kumagai and Oba) uses a static permittivity of 67 to 90 by axis.", "Where Cr has a partly filled d or f shell, its levels are less sure, since its structures and spins are r²SCAN's, and a hybrid too can misplace such a shell.", "Only the nearest neighbours are listed, so longer bonds may be left out.", "The remaining notes are on the crystal's structure and ground state.", "With spin–orbit coupling a gap in r²SCAN is usually too narrow, so it needn't be nearer the real one than the gap without."], "caution": "Some of these results are doubtful; see the notes after them.", "structure": {"origin_choice": 2, "cell": {"a": 5.121, "c": 11.621}, "sites": [["Bi", "4a", 0, 0.25, 0.125], ["V", "4b", 0, 0.25, 0.625], ["O", "16f", 0.1391, 0.0011, 0.7037]], "relaxed_in": "r²SCAN", "starting_structure": "a calculated one from the Materials Project"}, "values": {"host_band_gap_eV": 3.29, "stable_charges": [1, 0, -1], "transition_levels": [{"charges": "+1/0", "above_valence_band_eV": 1.6, "below_conduction_band_eV": 1.69}, {"charges": "0/-1", "above_valence_band_eV": 1.64, "below_conduction_band_eV": 1.65}]}, "ground_state": {"method": "r²SCAN", "program": "our DFT code", "energy_above_hull_meV_per_atom": 0, "magnetic_order": "none"}, "notes_on_the_results": {"notes": ["VASP then ran HSE06 on three of the defect's structures and on the perfect cell, with the atoms held. Those are the states that were stable in r²SCAN or might become so, and the hybrid hasn't tested any other charge. The valence-band top is the perfect cell's highest level, moved by r²SCAN's step from its k-point to the true top, and the gap of 3.3 eV is HSE06's by our DFT code. These values leave out spin–orbit coupling, which narrows the ground state's gap by 0.14 eV.", "As the Fermi level rises through the gap, the defect's charge goes from +1 to 0, then −1. (+1/0) lies 1.60 eV above the valence-band top and 1.69 eV below the conduction-band bottom. (0/−1) lies 1.64 eV above the valence-band top and 1.65 eV below the conduction-band bottom.", "Counting from the valence-band top, the study from r²SCAN's energies, in the same gap, has (+1/0) at 1.94 eV; (0/−1) at 2.02 eV.", "At a charge of +1, it has 4 O at 1.65 Å, where V had 4 O at 1.72 Å. At a charge of 0, with one unpaired electron and 88% of the atoms' spin on one Cr, it has 4 O at 1.71 Å, where V had 4 O at 1.72 Å. At a charge of −1, with two unpaired electrons and 95% of the atoms' spin on one Cr, it has 4 O at 1.78 Å, where V had 4 O at 1.72 Å.", "The charge 0 is stable by only 0.02 eV, which is within this method's error, so it may not be stable at all. In such a compound of Bi and V, HSE06's gap may be too wide as well as too narrow, and the levels' depths err with it.", "The remaining notes are on the crystal's structure and ground state.", "The crystal's relaxation began in space group C2/c with 12 atoms in the primitive cell, and ended within 0.03 Å of the higher symmetry of space group I4_1/a.", "Without spin–orbit coupling, a wide gap in r²SCAN of an oxide of Bi is typically within about 10% of the measured edge of absorption."]}, "run_times": {"this_property": ["Our DFT code, r²SCAN single point, 2 runs (12 atoms): 6 s (75 k-points) and 16 s (256 k-points) on 4 vCPUs (AMD EPYC).", "Our DFT code, r²SCAN single point with band energies (12 atoms, 75 k-points, bands at 125 k-points): 9 s on 16 vCPUs (AMD EPYC).", "Our DFT code, r²SCAN single point with band energies (12 atoms, 128 k-points, bands at 4 k-points): 12 s on 4 vCPUs (AMD EPYC).", "Our DFT code, HSE06 single point with band energies (12 atoms, 75 k-points, bands at 7 k-points): 92 s on 16 vCPUs (AMD EPYC).", "Our DFT code, r²SCAN DFPT Γ-point phonons, permittivity and Born charges with their ground state (12 atoms, 96 k-points, further k-points of its own for the field's response): 28 s on 16 vCPUs (AMD EPYC).", "Our DFT code, r²SCAN DFPT Γ-point phonons with their ground state (12 atoms, 384 k-points): 54 s on 16 vCPUs (AMD EPYC).", "pydefect, finite-size charge corrections, 12 runs: 2 to 3 s each on 4 vCPUs (AMD EPYC), summing to 31 s.", "Its runs, timed or not, include those on the perfect crystal, and the semilocal search for the defect's structures."]}}